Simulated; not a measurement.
{"formula": "Ga4SbAs3", "space_group": "P-43m", "property": "barrier to an ion's migration", "of": {"ion": "Ga", "charge": 3, "mechanism": "vacancy", "path": "the easiest"}, "method": {"name": "r²SCAN+rVV10 in a supercell, on paths from nudged elastic bands in the learned potential PET-MAD", "program": "The DFT code, with UPET 0.3.1 and ASE 3.30 for the paths", "known_error": "Ions with a charge of over 2, whose supercells err more, weren't tested against measurements, but plain r²SCAN missed 15 measured barriers of other vacancies by 0.12 eV on average."}, "notes": ["The values leave out spin–orbit coupling.", "The remaining notes are on the crystal's structure and ground state.", "The ground state's two gaps alone don't show whether spin–orbit coupling has inverted the bands.", "With spin–orbit coupling a gap in r²SCAN+rVV10 is usually too narrow, unless the bands are inverted, so it needn't be nearer the real one than the gap without."], "caution": "Some of these results are doubtful; see the notes after them.", "values": {"barrier_eV": null}, "structure": {"cell": {"a": 5.764}, "sites": [["Ga", "4e", 0.2584, 0.2584, 0.2584], ["Sb", "1a", 0, 0, 0], ["As", "3c", 0, 0.5, 0.5]], "relaxed_in": "r²SCAN+rVV10", "starting_structure": "an ordered model of a disordered alloy, made by putting other elements into a structure from the Materials Project or the Crystallography Open Database and relaxing it with the learned potential PET-OMat"}, "ground_state": {"method": "r²SCAN+rVV10", "program": "dft", "energy_above_hull_meV_per_atom": 29, "magnetic_order": "none"}, "notes_on_the_results": {"notes": ["No barrier is given, since with the charge of Ga as a simple ion, the saddle's supercell has no gap left, so either that isn't its charge or the supercell is too small.", "The search ran in the learned potential PET-MAD, in a supercell of 64 atoms that repeats every 11.5 Å, with the crystal's lattice held. The vacancy is made by removing Ga³⁺, against a uniform background charge. A real vacancy may take a lower charge than that.", "Energies are counted from the vacancy's lowest form, and the potential's values, with the same correction for the cell's size, are in brackets. Those come from structures that the potential relaxed and DFT didn't. The hops calculated in r²SCAN+rVV10 are one of 4.08 Å along ⟨110⟩, with its saddle at 1.60 eV (1.86); one of 3.94 Å along ⟨110⟩, at 1.86 eV (2.03); one of 4.21 Å along ⟨110⟩, at 1.93 eV (1.64).", "The potential's own energies, on structures that it relaxed and DFT didn't, give 1.86 eV. Taken as they stand, DFT's give a path in all three directions at 1.60 eV, which includes −0.02 eV for the cell's size, from structures that the potential relaxed and DFT didn't. That figure fails a check, so it may be far off, and doesn't count as a value.", "In the supercell the potential has 1.88 eV for the saddle that limits its own easiest path, and on the same structures, with no atom moved, a second potential, PET-OMat, has 1.61 eV.", "The remaining notes are on the crystal's structure and ground state.", "In r²SCAN+rVV10, a gap as narrow as this crystal's is often half the real one, or less."]}, "run_times": {"this_property": ["The learned potential PET-MAD, relaxations and nudged elastic bands for a vacancy's hops (63 atoms, at least 3 paths, minima and saddles relaxed again with 255 atoms): 2.2 min on 16 vCPUs (Intel Xeon).", "The learned potential PET-MAD, finite-difference Hessian to precondition DFT's steps, 4 runs (63 atoms): 50 to 57 s each on 4 vCPUs (AMD EPYC), summing to 3.6 min.", "r²SCAN+rVV10 single point, 2 runs (63 atoms, 4 k-points, charged cell): 30 to 33 s each on 4 vCPUs (AMD EPYC).", "r²SCAN+rVV10 single point, 13 runs (63 atoms, 4 k-points, charged cell): 15 to 20 s each on 16 vCPUs, summing to 3.6 min.", "Together these used 1.9 vCPU-hours."]}}